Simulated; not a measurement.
{"formula": "CaFeSn2O6", "space_group": "P4_2/nmc", "property": "Bader charges", "method": {"name": "r²SCAN+U (U = 2.5 eV on Fe), with Bader's analysis of the density", "program": "our DFT code", "known_error": "In our tests on over 100 crystals, our DFT code's and VASP's mean charges of an element differed by 0.01 e in the median, and by about 0.3 e at most, in perchlorates, where our DFT code's match a calculation with all the electrons."}, "notes": ["A Bader charge is not an oxidation state: in a salt it's usually smaller, and in an alloy it also counts how the atoms share the space.", "Our own script averages the atoms' charges, and gives any maximum of the density on a bond between two like atoms of a non-metal or metalloid to those atoms.", "The values leave out spin–orbit coupling.", "The remaining notes are on the crystal's structure and ground state.", "In our tests on oxides, the gap in r²SCAN with a U missed measured ones by 0.5 eV on average, and was about as often too wide as too narrow.", "r²SCAN+U can choose the wrong magnetic order, or give one to a crystal that really has none."], "caution": "The crystal's structure or ground state is in some doubt; see the notes after the results.", "structure": {"origin_choice": 2, "cell": {"a": 7.767, "c": 7.843}, "sites": [["Ca", "4d", 0.25, 0.25, 0.2203], ["Fe", "2a", 0.75, 0.25, 0.75], ["Fe", "2b", 0.75, 0.25, 0.25], ["Sn", "8e", 0, 0, 0], ["O", "8f", 0.0635, 0.9365, 0.25], ["O", "8g", 0.25, 0.0679, 0.9602], ["O", "8g", 0.25, 0.5454, 0.5844]], "relaxed_in": "r²SCAN+U (U = 2.5 eV on Fe)", "starting_structure": "a calculated one from the Open Quantum Materials Database"}, "values": {"mean_charges_e": {"Ca": 1.61, "Fe": 1.44, "Sn": 2.58, "O": -1.37}, "mean_basin_volumes_Å3": {"Ca": 11.3, "Fe": 10.9, "Sn": 9.7, "O": 12.8}}, "ground_state": {"method": "r²SCAN+U", "program": "our DFT code", "energy_above_hull_meV_per_atom": 6, "magnetic_order": "ferromagnetic", "kind_of_order_is_decided_in_this_method": false}, "notes_on_the_results": {"notes": ["The remaining notes are on the crystal's structure and ground state.", "The lowest calculated mixture of competing phases rests on the fitted energy of Fe, with which that metal's compounds are usually off by 0.1 eV for each of its atoms, and seldom by over 0.3. Alloys and other metal-rich compounds of Fe are left out in r²SCAN+U, and one of them might lower the mixture.", "The magnetic order is undecided, since the lowest states are too close to rank with confidence.", "The gap depends on the order: in r²SCAN+U and on the same k-points, another state, with opposed spins and no net moment, has a gap that is 0.09 eV wider."]}, "run_times": {"this_property": ["Our DFT code, r²SCAN+U single point with Bader charges (40 atoms, 128 k-points, spin-polarised): 91 s on 16 vCPUs (AMD EPYC)."]}}